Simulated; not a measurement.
{"formula": "AgInS2", "space_group": "P3m1", "property": "band gap", "method": {"name": "HSE06, without phonons or spin–orbit coupling, but for the values that name the coupling", "program": "dft", "known_error": "In our tests HSE06 closed several narrow gaps, of up to 0.3 eV, and an optical one of 0.75 eV. A zero can also be false where the real crystal has a lower symmetry."}, "notes": ["The calculation keeps the crystal's symmetry, so it could miss a gap that needs orbitals or charges to order, or atoms to pair.", "The change that spin–orbit coupling makes to the gap is from HSE06 made self-consistent with it.", "The remaining notes are on the crystal's structure and ground state.", "r²SCAN+rVV10 puts Cu's and Ag's filled d levels too high, so such a compound's gap is typically 0.6 to 1.1 eV too narrow, and can close."], "structure": {"cell": {"a": 4.083, "c": 6.771}, "sites": [["Ag", "1a", 0, 0, 0], ["In", "1b", "1/3", "2/3", 0.4651], ["S", "1a", 0, 0, 0.6197], ["S", "1b", "1/3", "2/3", 0.1148]], "relaxed_in": "r²SCAN+rVV10", "starting_structure": "a calculated one from the Materials Project"}, "values": {"band_gap_eV": 0.0, "band_gap_with_spin_orbit_eV": 0.0}, "measured": ["Measured on AgInS2 (phase not stated): band gap 1.9 eV.", "Measured on InAgS2 (I-42d): band gap 1.87 eV (300 K).", "Measured on AgInS2 (chalcopyrite, I-42d): band gap 1.9 eV."], "ground_state": {"method": "r²SCAN+rVV10", "program": "dft", "energy_above_hull_meV_per_atom": 112, "band_gap_eV": 0.0, "magnetic_order": "none"}, "notes_on_the_results": {"notes": ["The bands touch, cross or nearly do, so any gap is under 0.05 eV.", "The band edges aren't followed once the gap has closed, so how far the bands overlap or have crossed is unknown.", "With the coupling, the bands touch or nearly do, so any gap is under 0.05 eV.", "The remaining notes are on the crystal's structure and ground state.", "The crystal lies 112 meV per atom above another structure of this formula, a measured one (COD 1509402) in space group I-42d."]}, "run_times": {"this_property": ["HSE06 single point with band energies (4 atoms, 196 k-points, bands at 3 k-points): 20 s on 16 vCPUs (AMD EPYC).", "HSE06 single point (4 atoms, 196 k-points): 12 s on 16 vCPUs (AMD EPYC).", "r²SCAN+SOC single point with band energies (4 atoms, 320 k-points, with a search for the band edges over many further k-points): 10 s on 16 vCPUs (AMD EPYC).", "HSE06+SOC single point with band energies, 3 runs (4 atoms, 196 k-points): from 60 s (bands at 1 k-point) to 2.3 min (bands at 8 k-points) on 16 vCPUs (AMD EPYC), summing to 4.5 min.", "r²SCAN single point, 2 runs (4 atoms): 5 s (144 k-points) and 15 s (2,560 k-points) on 4 vCPUs (AMD EPYC).", "r²SCAN single point with band energies, 3 runs (4 atoms, 576 k-points): from 9 s (bands at 34 k-points) to 13 s (bands at 274 k-points) on 4 vCPUs (AMD EPYC), summing to 31 s.", "r²SCAN single point with band energies (4 atoms, 576 k-points, bands at 916 k-points): 10 s on 16 vCPUs (AMD EPYC).", "Together these used 89 vCPU-minutes."]}}